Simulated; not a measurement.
{"formula": "Y3Ag2Al7", "space_group": "R-3m", "property": "dilute substitutional solute", "of": {"solute": "Si"}, "method": {"name": "r²SCAN supercell, relaxed in a fixed cell and corrected for its strain", "program": "dft", "known_error": "In pure non-magnetic metals, plain r²SCAN missed 22 measured heats of solution by 0.13 eV on average and up to 0.5, 32 changes of volume by 0.6 Å³ and up to 3.8, with transition metals' the worst, and 18 bindings with a vacancy by 0.07 eV and up to 0.2, and all three heats at saturation were 0.3 to 0.7 eV too high; no compound was checked."}, "notes": ["One atom of Si took the place of one of Al or Ag or Y in a supercell of 48 atoms that repeats every 10.8 Å, and the atoms were relaxed in the fixed cell. Each of five unlike sites was calculated.", "An element's sites are numbered in the order in which the structure lists them."], "caution": "Some of these results are doubtful; see the notes after them.", "structure": {"cell": {"a": 5.536, "c": 26.249}, "sites": [["Y", "3a", 0, 0, 0], ["Y", "6c", 0, 0, 0.1423], ["Ag", "6c", 0, 0, 0.3356], ["Al", "3b", 0, 0, 0.5], ["Al", "18h", 0.1631, 0.8369, 0.2501]], "relaxed_in": "r²SCAN", "starting_structure": "a calculated one from the Materials Cloud three-dimensional crystals database, as copied in the data set Massive Atomic Diversity"}, "values": {"replaces": "Al", "site": ["Al", "3b", 0, 0, 0.5], "heat_of_solution_from_its_element_eV": -0.17, "chemical_potential_of_the_replaced_atom_for_that_heat_from_its_element_eV": -0.44, "heat_of_solution_at_saturation_eV": 0.35, "change_of_volume_Å3_per_solute_atom": -4.9}, "ground_state": {"method": "r²SCAN", "program": "dft", "energy_above_hull_meV_per_atom": 0, "magnetic_order": "none"}, "notes_on_the_results": {"notes": ["Its heat of solution on Al1 is −0.17 eV, counted from Si (space group Fd-3m), so dissolving it gives off heat. That is for the growth of the host that favours the solute most, with a chemical potential, counted from the element at 0 K, of −0.44 eV for Al, in equilibrium with solid YAl₂ from the Materials Project and solid Y₂Ag₄Al₃ from our own calculations. The heat would be −0.16 eV on Al2, 0.61 eV on Ag, 1.14 eV on Y2 and 2.11 eV on Y1, in the growth that favours each. So those differences needn't be site preferences. The Si prefers the site of Al1 to that of Ag by 0.93 eV where the host is grown poorest in Al, the site of Al1 to that of Ag by 0.47 eV where it is poorest in Ag, and the site of Al1 to that of Ag by 0.55 eV where it is poorest in Y. At saturation the heat on Al1 is 0.35 eV, with chemical potentials, counted from the elements at 0 K, of −0.10 eV for Si and −0.02 eV for Al, in equilibrium with solid YAg₂Al₃ (structure by analogy) and solid YAlSi from the Materials Project. That heat depends on how stable solid YAg₂Al₃ really is, for which only a predicted structure was used. The higher the heat at saturation, the less dissolves.", "With the Si on Al1, relaxing moves the nearest atoms: 6 Al by under 0.01 Å; 6 Y by 0.02 Å inwards. The Si stays on the site, and as nearest neighbours has 6 Al at 2.73 Å and 6 Y at 3.24 Å. By the cell's stress and the host's bulk modulus, each atom of Si would shrink the crystal by 4.9 Å³, or 25% of a mean atom's volume. This state has no moments, and no run started with one on the solute.", "On Al2 the Si would change the volume by −4.2 Å³, and has 5 Al at 2.68 to 2.87 Å, 2 Ag at 2.71 to 2.77 Å and 3 Y at 3.09 to 3.13 Å. On Ag it would change the volume by −2.5 Å³, and has 6 Al at 2.65 to 2.73 Å, 3 Y at 3.11 Å and 3 Ag at 3.31 Å. On Y2 it would change the volume by −5.5 Å³, ends 0.70 Å off the site, and has 6 Al at 2.90 Å and 1 Y at 3.00 Å. On Y1 it would change the volume by +1.0 Å³, ends 0.97 Å off the site, and has 3 Ag at 2.76 to 2.97 Å, 4 Al at 2.76 to 3.14 Å and 1 Y at 2.94 Å.", "No site between the atoms was calculated. Each cell was relaxed again after the Si had been pushed 0.3 Å off its place, so that no symmetry could hold it. That lowered the cell's energy by 0.43 eV for the lone Si on Y1, and the results above are for that form. A lower form may still have been missed. Zero-point motion and the entropy of vibrations are left out."]}, "run_times": {"this_property": ["Choice of a supercell: 3 s on 16 vCPUs (AMD EPYC).", "r²SCAN single point (12 atoms, 784 k-points): 12 s on 16 vCPUs (AMD EPYC).", "r²SCAN single point, 14 runs: from 7 s (12 atoms, 784 k-points) to 3.2 min (48 atoms, 196 k-points) on 16 vCPUs (AMD EPYC), summing to 11 min.", "r²SCAN relaxation in a fixed cell, 16 runs (48 atoms, 16 k-points): from 11 s (4 steps) to 43 s (8 steps) on 16 vCPUs (AMD EPYC), summing to 6.5 min.", "Together these used 4.7 vCPU-hours.", "Its runs, timed or not, include those on the perfect crystal, but not any shared ones behind its elements' energies and its competing phases."]}}